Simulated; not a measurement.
{"formula": "Ca16Si17N34", "space_group": "F-43m", "property": "magnetic ground state among collinear orders", "method": {"name": "r²SCAN", "program": "dft", "known_error": "On metals with no moment on V to Ni or in an f shell in our tests, it told rightly whether a magnet has a net moment or is an antiferromagnet in 4 of 7, gave moments to 7 of 18 that have no magnetic order, and made weak magnets' moments several times too large. Its competing phases and elements may have used any of our builds. Put on one zero, their energies agreed within 0.13 meV per atom in nine of ten, but about one magnetic run in fifty ended in another state."}, "notes": ["The moments are spins alone, and a site's is that within a sphere whose radius is about 0.4 of its atom's shortest bond.", "A label such as N4 counts that element's sites, in the structure's order."], "caution": "Some of these results are doubtful; see the notes after them.", "structure": {"cell": {"a": 14.994}, "sites": [["Ca", "16e", 0.4229, 0.4229, 0.4229], ["Ca", "24f", 0.2117, 0, 0], ["Ca", "24g", 0.503, 0.25, 0.25], ["Si", "4a", 0, 0, 0], ["Si", "16e", 0.1346, 0.1346, 0.1346], ["Si", "16e", 0.3196, 0.3196, 0.3196], ["Si", "16e", 0.6366, 0.6366, 0.6366], ["Si", "16e", 0.8224, 0.8224, 0.8224], ["N", "4c", 0.25, 0.25, 0.25], ["N", "4d", 0.75, 0.75, 0.75], ["N", "16e", 0.0682, 0.0682, 0.0682], ["N", "16e", 0.5728, 0.5728, 0.5728], ["N", "48h", 0.1161, 0.1161, 0.2493], ["N", "48h", 0.1157, 0.1157, 0.75]], "relaxed_in": "r²SCAN", "starting_structure": "a calculated one from the Materials Project"}, "values": {"magnetic_order": "ferromagnetic", "kind_of_order_is_decided_in_this_method": true, "net_moment_μB_per_formula_unit": 1.35, "magnetisation_T": 0.019, "site_moments_μB": {"N4": 0.12, "N6": 0.03}, "spin_polarisation_at_fermi_level_percent": -69, "list_of_orders": [{"order": "parallel spins", "energy_meV_per_magnetic_atom": 0}, {"order": "no moments", "energy_meV_per_magnetic_atom": 15.3}]}, "ground_state": {"method": "r²SCAN", "program": "dft", "energy_above_hull_meV_per_atom": 48}, "notes_on_the_results": {"notes": ["By their coarse meshes of k-points, the list's energies can be several meV off.", "The polarisation is averaged over about 0.1 eV, and is negative since it favours the minority spin.", "DFT often gives a metal weak moments that the real one lacks, so this one's may not be real.", "This is the lowest state found from five collinear starts. The list's distances and energies, per magnetic atom, are from rougher runs with fewer k-points, on the structure relaxed from parallel spins. With the two compared states relaxed and with the full k-points, the best other state lies 12.0 meV per magnetic atom higher. The atoms that count as magnetic here are 12% of the N.", "The ground state's Fermi level lies about 0.4 eV below a gap of about 3.0 eV, with 2 holes between them for every 67 atoms. A functional without exact exchange, or a high symmetry, can spread out a carrier that the real crystal traps. It isn't a half-metal: the minority spin has a gap of 0.14 eV, but the Fermi level lies 0.17 eV above it."]}}